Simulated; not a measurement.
{"formula": "C6H4Ag2N8", "space_group": "Pna2_1", "property": "band gap", "method": {"name": "HSE06, without phonons or spin–orbit coupling, but for the values that name the coupling", "program": "dft", "known_error": "In our tests on 80 compounds of Cu or Ag, HSE06 missed the measured gap by 0.35 eV on average, and was usually too narrow."}, "notes": ["Coordinates of k are in the reciprocal axes of the conventional cell.", "The remaining notes are on the crystal's structure and ground state.", "r²SCAN makes azides too stable beside N₂. So an azide can seem stable though the real one would release energy by giving off N₂."], "caution": "The crystal's structure or ground state is in some doubt; see the notes after the results.", "structure": {"cell": {"a": 12.65, "b": 3.493, "c": 19.871}, "sites": [["Ag", "4a", 0.1447, 0.1579, 0], ["Ag", "4a", 0.15, 0.7929, 0.3896], ["C", "4a", 0.1386, 0.6438, 0.6753], ["C", "4a", 0.1427, 0.3927, 0.7907], ["C", "4a", 0.1543, 0.9729, 0.1542], ["C", "4a", 0.1883, 0.7113, 0.6145], ["C", "4a", 0.1969, 0.9052, 0.2173], ["C", "4a", 0.1964, 0.4846, 0.7281], ["N", "4a", 0.0079, 0.6694, 0.0359], ["N", "4a", 0.0194, 0.2742, 0.8595], ["N", "4a", 0.0374, 0.3787, 0.7966], ["N", "4a", 0.0693, 0.305, 0.5036], ["N", "4a", 0.1101, 0.2265, 0.8917], ["N", "4a", 0.1491, 0.2803, 0.4725], ["N", "4a", 0.1889, 0.2986, 0.8491], ["N", "4a", 0.2103, 0.1219, 0.1032], ["H", "4a", 0.0558, 0.7122, 0.6817], ["H", "4a", 0.0734, 0.8957, 0.1426], ["H", "4a", 0.1461, 0.8384, 0.573], ["H", "4a", 0.1472, 0.7795, 0.2559]], "relaxed_in": "r²SCAN+rVV10", "starting_structure": "a measured one from the Crystallography Open Database"}, "values": {"band_gap_eV": 2.84, "gap_type": "indirect", "valence_top_at": "Γ", "conduction_bottom_at": "zone-boundary point k = (0, 0.5, 0.5)", "least_direct_gap_eV": 3.02, "least_direct_gap_at": "zone-boundary point k = (0, 0.5, 0.5)", "band_gap_with_spin_orbit_eV": 2.82}, "ground_state": {"method": "r²SCAN+rVV10", "program": "dft", "energy_above_hull_meV_per_atom": 359, "band_gap_eV": 1.9, "magnetic_order": "none"}, "notes_on_the_results": {"notes": ["The gap with spin–orbit coupling is HSE06's, less the 0.02 eV that the coupling takes from the gap in r²SCAN on this structure.", "The remaining notes are on the crystal's structure and ground state.", "Its volume ends 5% smaller than in the measured structure from which it began."]}, "run_times": {"this_property": ["HSE06 single point with band energies (80 atoms, 10 k-points, bands at 6 k-points): 2.2 min on 32 vCPUs (Intel Xeon).", "r²SCAN single point, 2 runs (80 atoms): 19 s (12 k-points) and 85 s (54 k-points) on 16 vCPUs (Intel Xeon).", "r²SCAN single point with band energies, 2 runs (80 atoms, 12 k-points): 30 s (bands at 8 k-points) and 43 s (bands at 32 k-points) on 16 vCPUs (Intel Xeon).", "r²SCAN+SOC single point with band energies (80 atoms, 12 k-points, with a search for the band edges over many further k-points): 4.0 min on 16 vCPUs (AMD EPYC).", "Together these used 3.0 vCPU-hours.", "Of these, the runs added for a study of the band edges with spin–orbit coupling (methods run: r²SCAN, r²SCAN+SOC) used 1.8 vCPU-hours.", "A calculation may also rest on runs that weren't added for it."]}}